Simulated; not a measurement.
{"formula": "Ca2CuZn6", "space_group": "P-3m1", "property": "plasma frequency and Fermi velocity", "method": {"name": "r²SCAN", "program": "The DFT code and BoltzTraP2 26.3.1", "known_error": "In our tests on 28 metals, its plasma frequencies missed the measured ones by 13% in the median and were mostly too high, most of all in the magnets Fe and FeSn, at 1.7 and 2.6 times the measured."}, "notes": ["BoltzTraP2 interpolated the bands from 1112 irreducible k-points. The sums over the Fermi surface are at 300 K, without spin–orbit coupling. The plasma frequency is Drude's, unscreened. All electrons are taken to have one mean free path λ, which isn't calculated. Correlations that make electrons heavier are left out."], "structure": {"cell": {"a": 5.614, "c": 5.891}, "sites": [["Ca", "2d", "1/3", "2/3", 0.1395], ["Cu", "1a", 0, 0, 0], ["Zn", "6i", 0.1724, 0.8276, 0.6664]], "relaxed_in": "r²SCAN", "starting_structure": "a calculated one from the Alexandria database"}, "values": {"plasma_frequency_eV": 5.49, "rms_fermi_velocity_1e5_m_per_s": 6.73, "resistivity_times_mean_free_path_1e-16_ohm_m2": 12.0, "lowest_plasma_frequency_eV": 5.1, "highest_plasma_frequency_eV": 5.68, "resistivity_times_mean_free_path_along_best_axis_1e-16_ohm_m2": 11.4, "resistivity_times_mean_free_path_along_worst_axis_1e-16_ohm_m2": 13.5}, "ground_state": {"method": "r²SCAN", "program": "dft", "energy_above_hull_meV_per_atom": 66, "magnetic_order": "none"}, "notes_on_the_results": {"notes": ["The plasma frequency is 5.68 eV in the ab plane and 5.10 along c, with a root mean square of 5.49. On their own k-mesh, these sums have 0.46 states per eV and atom at the Fermi level.", "The resistivity times λ is 11.4 × 10⁻¹⁶ Ω m² in the ab plane and 13.5 along c, with a harmonic mean of 12.0."]}, "run_times": {"this_property": ["r²SCAN single point with band energies (9 atoms, 336 k-points, bands at 62 k-points): 17 s on 4 vCPUs (Intel Xeon).", "r²SCAN single point with band energies, 6 runs (9 atoms, 336 k-points): from 6 s (bands at 165 k-points) to 18 s (bands at 320 k-points) on 16 vCPUs (AMD EPYC), summing to 92 s.", "BoltzTraP2, band interpolation and Boltzmann transport, 4 runs (9 atoms, 5 bands): from 10 s (394 irreducible k-points) to 14 s (1,112 irreducible k-points) on 4 vCPUs (Intel Xeon), summing to 50 s.", "Together these used 29 vCPU-minutes."]}}